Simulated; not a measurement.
{"material": "ZrSi₂ on AlAs(001)", "family": "semiconductors under one contact", "design": {"semiconductor": "AlAs", "face": "(001)", "contact": "ZrSi2"}, "name": "ZrSi₂ on AlAs(001)", "semiconductor": "AlAs", "semiconductor_face": "(001)", "contact": "ZrSi2", "contact_structure": "C49", "contact_space_group": "Cmcm", "spin": "none, so any magnetic order is left out", "terminating_element": null, "segregated_element": null, "method": "Periodic cells of alternating semiconductor and contact, each with two interfaces and its own orientation of the contact, which takes the strain. The learned potential PET-MAD chose each cell's endings and arrangement. Our DFT code then relaxed all but the semiconductor's middle in r²SCAN (PAW, 480 eV). A barrier joins r²SCAN's Fermi level to the bulk's HSE06 band edges through the electrostatic potential in that middle, with spin–orbit coupling in the valence edge. It and the interface energy are means of the cell's two interfaces. The interface energy is against the bulk semiconductor and the strained contact, whose strain energy is the learned potential's, at the chemical potentials given, which are in the middle of any range that is left free, and against the pure element for any added atoms. That with no reservoir has each cell at the potentials that favour it least, of those that the two crystals allow. A relaxation has settled once its forces are under 0.12 eV/Å and the next step promises under 0.03 eV, or once they are under 0.35 eV/Å and two steps have gained under 0.03 eV.", "check_against_measurements": {"summary": "The calculated electron barriers were compared with 84 published values, for cleanly laid metals and a few silicides on 16 semiconductors, and their difference between two semiconductors under one contact was 0.42 eV off (root mean square), or 0.38 eV without two partly finished cases. Diamond, SiC, GaN and ZnO were then set aside, as their barriers had been 0.6 to 1.2 eV off in separate checks of changing the contact, and on the other eleven it was 0.30 eV off, against 0.58 eV for predicting none, with barriers that were 0.16 eV too low on average, and nearly 0.4 eV on ZnS, ZnTe and CdTe. The difference between two contacts on one III–V crystal was worse than predicting none, and so was that between two nitrides or other such compounds on Si or Ge. On Ge, counting a later comparison, six of the seven contacts that were calculated under 0.35 eV measure 0.49 to 0.60. The ordered alloys, InAs, GaSb, AlSb, AlP, BP, BAs, BeTe, CdSe, the polar faces of CdS, compound contacts on any of these but Si and Ge, hole barriers, interface energies and the effect of changing the face are unchecked.", "properties": {"electron barrier": {"bar": "missed, with an error in a change of 0.42 eV, against a bar of 0.40 and 1.50 for predicting no change, once two partly finished cases are counted", "least_change_taken_as_resolved": "0.45 eV"}}, "failed": {"a barrier's change between two contacts on one III–V crystal": "an error in a change of 0.22 eV, against a bar of 0.40 and 0.17 for predicting no change", "a barrier's change between two nitrides or other such compounds on Si or Ge": "an error in a change of 0.36 eV, against a bar of 0.40 and 0.26 for predicting no change"}}, "notes": ["with one cell, the barrier is that of the arrangement found, and another search could give a different one", "arsenic's chemical potential is against its layers as r²SCAN relaxed them, which lie much further apart than in grey arsenic", "every interface is clean and at 0 K; the search lets the outer 3 to 4 Å of each crystal mix, which for a reactive metal can take up most or all of the contact, as that may be only 11 Å thick", "the search is short and can miss the lowest arrangement, and the barriers have no image lowering or band bending", "the k-mesh is shifted to leave out the zone's centre, so states at a band's very edge aren't sampled; a negative barrier means that the Fermi level lies in the band, and its size is rough", "VASP supplied the band edges' small steps from the k-mesh to the true extrema, and the spin–orbit shift"], "caution": "Some of these results are doubtful; see the notes after them.", "electron_barrier_eV": 1.03, "hole_barrier_eV": 0.96, "hse06_band_gap_eV": 1.99, "interface_energy_J_per_m2": 0.05, "interface_energy_with_no_reservoir_J_per_m2": 1.14, "values_are": "means over the cells", "cells_without_a_result": 0, "barrier_standard_error_eV": 0.14, "barrier_standard_error_is": "from the 0.14 eV by which such a contact's cells usually scatter", "chemical_potentials_against_the_elements_eV": {"Al": -0.63, "As": -0.63, "Zr": -0.99, "Si": -0.5}, "cells": [{"contact_face": "(010)", "contact_strains_percent": [-2.1, -2.6], "area_angstrom2": 64.4, "formula": "Al32As38Si30Zr20", "electron_barrier_eV": 1.03, "hole_barrier_eV": 0.96, "interface_energy_J_per_m2": 0.05, "k_mesh": [4, 4, 1], "largest_force_eV_per_angstrom": 0.051, "relaxation_settled": true, "thickest_mixed_layer_angstrom": 0.0, "contact_atoms": 50, "contact_atoms_over_3.6_angstrom_from_the_semiconductors": 40, "structure_from_the_learned_potential": {"lattice_angstrom": [[8.028, 0.0, 0.0], [0.0, 8.028, 0.0], [-3.21, 2.406, 37.799]], "species": ["Si", "Si", "Si", "Si", "Si", "Si", "Si", "Si", "Si", "Si", "Zr", "Zr", "Zr", "Zr", "Zr", "As", "As", "As", "As", "As", "Al", "Al", "Al", "Al", "As", "As", "As", "As", "Al", "Al", "Al", "Al", "As", "As", "As", "As", "Al", "Al", "Al", "Al", "As", "As", "As", "As", "Al", "Al", "Al", "Al", "As", "As", "As", "As", "Al", "Al", "Al", "Al", "As", "As", "As", "As", "Al", "Al", "Al", "Al", "As", "As", "As", "As", "Al", "Al", "Al", "Al", "As", "As", "As", "As", "Al", "Al", "Al", "Al", "As", "As", "As", "As", "As", "Zr", "Zr", "Zr", "Zr", "Zr", "Si", "Si", "Si", "Si", "Si", "Si", "Si", "Si", "Si", "Si", "Zr", "Zr", "Zr", "Zr", "Zr", "Si", "Si", "Si", "Si", "Si", "Si", "Si", "Si", "Si", "Si", "Zr", "Zr", "Zr", "Zr", "Zr"], "cartesian_positions_angstrom": [[4.011, 2.006, -15.114], [0.794, 0.397, -15.111], [7.228, 3.615, -15.11], [6.422, 1.212, -15.104], [1.6, 2.8, -15.104], [8.025, 6.019, -15.097], [4.805, 4.422, -15.098], [3.217, 7.616, -15.098], [2.409, 5.208, -15.089], [5.613, 6.832, -15.089], [2.398, 1.177, -12.971], [5.628, 2.833, -12.97], [7.213, 7.652, -12.936], [0.813, 4.384, -12.936], [4.01, 6.019, -12.847], [6.463, 5.246, -11.94], [1.558, 6.794, -11.934], [4.785, 0.508, -11.857], [3.239, 3.505, -11.858], [8.024, 2.005, -11.591], [6.086, 1.693, -9.988], [1.938, 2.319, -9.991], [5.359, 5.843, -9.835], [2.668, 6.192, -9.837], [2.146, 0.225, -8.572], [5.884, 3.787, -8.57], [6.127, 7.816, -8.492], [1.897, 4.223, -8.493], [0.124, 8.01, -7.127], [7.903, 4.03, -7.126], [4.093, 0.047, -7.091], [3.933, 3.966, -7.092], [4.013, 6.02, -5.707], [4.014, 2.006, -5.637], [8.028, 6.02, -5.685], [8.028, 2.006, -5.71], [6.021, 2.007, -4.257], [6.021, 6.021, -4.257], [2.007, 2.007, -4.257], [2.007, 6.021, -4.257], [6.021, 4.014, -2.838], [6.021, 0.0, -2.838], [2.007, 4.014, -2.838], [2.007, 0.0, -2.838], [0.0, 0.0, -1.419], [0.0, 4.014, -1.419], [4.014, 0.0, -1.419], [4.014, 4.014, -1.419], [0.0, 2.007, 0.0], [0.0, 6.021, 0.0], [4.014, 2.007, 0.0], [4.014, 6.021, 0.0], [2.007, 6.021, 1.419], [2.007, 2.007, 1.419], [6.021, 6.021, 1.419], [6.021, 2.007, 1.419], [2.007, 0.0, 2.838], [2.007, 4.014, 2.838], [6.021, 0.0, 2.838], [6.021, 4.014, 2.838], [4.014, 4.014, 4.257], [4.014, 0.0, 4.257], [8.028, 4.014, 4.257], [8.028, 0.0, 4.257], [4.015, 6.02, 5.707], [4.014, 2.006, 5.687], [8.028, 6.02, 5.637], [8.027, 2.007, 5.711], [1.96, 6.1, 7.09], [6.069, 5.942, 7.092], [2.023, 2.133, 7.128], [6.003, 1.885, 7.128], [2.214, 0.106, 8.493], [5.81, 3.909, 8.496], [1.784, 4.153, 8.574], [6.243, 7.89, 8.572], [4.184, 7.371, 9.836], [3.84, 4.683, 9.842], [0.309, 0.064, 9.99], [7.718, 3.947, 9.991], [8.029, 2.005, 11.591], [1.495, 6.789, 11.855], [6.528, 5.247, 11.855], [4.788, 0.445, 11.935], [3.238, 3.565, 11.938], [4.013, 6.018, 12.846], [2.378, 1.189, 12.936], [5.647, 2.819, 12.936], [0.824, 4.403, 12.971], [7.197, 7.634, 12.971], [3.201, 7.618, 15.088], [4.824, 4.414, 15.089], [5.609, 6.808, 15.096], [4.012, 2.002, 15.096], [2.415, 5.222, 15.097], [0.792, 0.4, 15.103], [7.232, 3.603, 15.103], [1.61, 2.799, 15.109], [6.416, 1.207, 15.109], [8.026, 6.017, 15.114], [1.606, 6.818, 17.284], [4.81, 0.394, 17.276], [3.215, 3.609, 17.278], [8.027, 2.002, 17.288], [6.418, 5.212, 17.285], [2.408, 1.201, 18.122], [5.619, 2.803, 18.124], [4.01, 6.017, 18.129], [0.803, 4.411, 18.126], [7.22, 7.621, 18.121], [0.799, 0.4, 19.666], [4.012, 2.005, 19.671], [2.404, 5.219, 19.676], [7.223, 3.609, 19.674], [5.615, 6.824, 19.673], [1.604, 2.805, 20.516], [4.814, 4.414, 20.511], [3.206, 7.63, 20.522], [8.025, 6.022, 20.516], [6.422, 1.197, 20.522]]}, "structure_relaxed_in_r2scan": {"lattice_angstrom": [[8.028, 0.0, 0.0], [0.0, 8.028, 0.0], [-3.205, 2.409, 37.823]], "species": ["Si", "Si", "Si", "Si", "Si", "Si", "Si", "Si", "Si", "Si", "Zr", "Zr", "Zr", "Zr", "Zr", "As", "As", "As", "As", "As", "Al", "Al", "Al", "Al", "As", "As", "As", "As", "Al", "Al", "Al", "Al", "As", "As", "As", "As", "Al", "Al", "Al", "Al", "As", "As", "As", "As", "Al", "Al", "Al", "Al", "As", "As", "As", "As", "Al", "Al", "Al", "Al", "As", "As", "As", "As", "Al", "Al", "Al", "Al", "As", "As", "As", "As", "Al", "Al", "Al", "Al", "As", "As", "As", "As", "Al", "Al", "Al", "Al", "As", "As", "As", "As", "As", "Zr", "Zr", "Zr", "Zr", "Zr", "Si", "Si", "Si", "Si", "Si", "Si", "Si", "Si", "Si", "Si", "Zr", "Zr", "Zr", "Zr", "Zr", "Si", "Si", "Si", "Si", "Si", "Si", "Si", "Si", "Si", "Si", "Zr", "Zr", "Zr", "Zr", "Zr"], "cartesian_positions_angstrom": [[4.011, 2.003, -15.122], [0.799, 0.397, -15.117], [7.223, 3.609, -15.118], [6.428, 1.21, -15.103], [1.594, 2.797, -15.102], [8.024, 6.017, -15.103], [4.802, 4.423, -15.1], [3.219, 7.611, -15.099], [2.403, 5.211, -15.101], [5.618, 6.824, -15.101], [2.421, 1.17, -12.982], [5.6, 2.837, -12.982], [7.235, 7.634, -12.937], [0.786, 4.401, -12.938], [4.011, 6.017, -12.879], [6.439, 5.26, -11.938], [1.583, 6.774, -11.938], [4.824, 0.498, -11.864], [3.198, 3.509, -11.864], [8.025, 2.003, -11.579], [6.086, 1.69, -9.986], [1.938, 2.319, -9.987], [5.366, 5.842, -9.841], [2.66, 6.194, -9.842], [2.141, 0.229, -8.568], [5.885, 3.78, -8.568], [6.124, 7.817, -8.49], [1.901, 4.219, -8.491], [0.12, 8.01, -7.125], [7.906, 4.028, -7.124], [4.092, 0.052, -7.089], [3.934, 3.958, -7.089], [4.014, 6.019, -5.711], [4.014, 2.006, -5.631], [8.027, 6.019, -5.679], [8.028, 2.006, -5.707], [6.021, 2.007, -4.257], [6.021, 6.021, -4.257], [2.007, 2.007, -4.257], [2.007, 6.021, -4.257], [6.021, 4.014, -2.838], [6.021, 0.0, -2.838], [2.007, 4.014, -2.838], [2.007, 0.0, -2.838], [0.0, 0.0, -1.419], [0.0, 4.014, -1.419], [4.014, 0.0, -1.419], [4.014, 4.014, -1.419], [0.0, 2.007, 0.0], [0.0, 6.021, 0.0], [4.014, 2.007, 0.0], [4.014, 6.021, 0.0], [2.007, 6.021, 1.419], [2.007, 2.007, 1.419], [6.021, 6.021, 1.419], [6.021, 2.007, 1.419], [2.007, 0.0, 2.838], [2.007, 4.014, 2.838], [6.021, 0.0, 2.838], [6.021, 4.014, 2.838], [4.014, 4.014, 4.257], [4.014, 0.0, 4.257], [8.028, 4.014, 4.257], [8.028, 0.0, 4.257], [4.016, 6.021, 5.711], [4.016, 2.007, 5.679], [8.029, 6.021, 5.63], [8.029, 2.007, 5.707], [1.955, 6.1, 7.089], [6.076, 5.942, 7.09], [2.024, 2.126, 7.125], [6.006, 1.887, 7.125], [2.216, 0.103, 8.491], [5.818, 3.911, 8.492], [1.781, 4.148, 8.567], [6.253, 7.893, 8.568], [4.19, 7.374, 9.841], [3.842, 4.669, 9.841], [0.315, 0.066, 9.987], [7.72, 3.948, 9.987], [8.03, 2.006, 11.575], [1.508, 6.83, 11.862], [6.525, 5.208, 11.865], [4.772, 0.42, 11.936], [3.262, 3.591, 11.935], [4.016, 6.019, 12.878], [2.4, 1.215, 12.935], [5.633, 2.795, 12.935], [0.839, 4.431, 12.98], [7.196, 7.607, 12.979], [3.21, 7.626, 15.096], [4.822, 4.412, 15.096], [5.611, 6.81, 15.099], [4.016, 2.005, 15.102], [2.424, 5.226, 15.1], [0.797, 0.407, 15.101], [7.236, 3.602, 15.102], [1.609, 2.806, 15.113], [6.424, 1.203, 15.112], [8.03, 6.018, 15.12], [1.612, 6.821, 17.282], [4.814, 0.398, 17.282], [3.22, 3.612, 17.284], [8.031, 2.006, 17.294], [6.419, 5.213, 17.283], [2.413, 1.205, 18.15], [5.623, 2.804, 18.153], [4.015, 6.018, 18.157], [0.806, 4.414, 18.152], [7.226, 7.623, 18.148], [0.806, 0.398, 19.66], [4.02, 2.002, 19.667], [2.409, 5.215, 19.672], [7.229, 3.61, 19.669], [5.62, 6.823, 19.667], [1.61, 2.8, 20.538], [4.82, 4.412, 20.527], [3.211, 7.628, 20.538], [8.028, 6.024, 20.536], [6.428, 1.196, 20.537]]}}], "notes_on_the_results": {"notes": ["in cell 1 the two interfaces together are rich in the semiconductor's anions, as the search could choose among a face's endings and add atoms; a real contact with fewer to draw on could have another barrier", "the search could add or remove atoms at the chemical potentials given, as if from a reservoir, and the interface energy includes what that gained; had the two crystals been their only source, with pure elements left over, the same cells would give 1.14 J/m², or less if those elements reacted in turn"]}, "run_times": ["structure search with the learned potential PET-MAD (120 atoms): 633 s on 16 vCPUs (AMD EPYC).", "r²SCAN relaxation in our DFT code (120 atoms): 83 s on 16 vCPUs (Intel Xeon).", "r²SCAN single point in our DFT code (120 atoms): 442 s on 16 vCPUs (Intel Xeon)."]}